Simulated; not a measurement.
{"formula": "BaAgAs", "space_group": "P6_3/mmc", "property": "infrared spectrum", "method": {"name": "r²SCAN+rVV10, from the harmonic vibrations at Γ and the Born charges, with the response to a field in r²SCAN", "program": "dft", "known_error": "In our tests of r²SCAN on 200 measured infrared and Raman lines of 41 crystals, half of the frequencies were within 1.6% and nine in ten within 7%, soft ones worst, but no intensity was compared with a measurement."}, "notes": ["By symmetry, the optical modes are 2E2g, seen in Raman spectra alone; 2A2u + 2E1u, seen in infrared spectra alone; and 2B1g + B2u + E2u, seen in neither.", "The lines are at their harmonic, transverse frequencies. Stability away from Γ wasn't calculated. Intensities are areas, averaged over directions and for a mole of the formula as it's written. A relative one has the largest as 100, and is null where symmetry forbids the line. Brackets give the direction of the field that is absorbed. Only the main shares of the kinetic energy are given. A line with no motion named may still stretch bonds."], "caution": "The crystal's structure or ground state is in some doubt; see the notes after the results.", "structure": {"cell": {"a": 4.607, "c": 8.91}, "sites": [["Ba", "2a", 0, 0, 0], ["Ag", "2c", "1/3", "2/3", 0.25], ["As", "2d", "1/3", "2/3", 0.75]], "relaxed_in": "r²SCAN+rVV10", "starting_structure": "a measured one from the Crystallography Open Database"}, "values": {"infrared_active_lines": 4, "strongest_line_cm-1": 160, "its_intensity_km_per_mol": 365, "total_intensity_km_per_mol": 631, "highest_polar_longitudinal_frequency_cm-1": 184, "lines": [{"frequency_cm-1": 67, "symmetry": "E2g", "relative_intensity": null, "raman_active": true, "kinetic_energy": "Ag 70%, As 30%"}, {"frequency_cm-1": 70, "symmetry": "E2u", "relative_intensity": null, "raman_active": false, "kinetic_energy": "Ba 100%"}, {"frequency_cm-1": 73, "symmetry": "A2u (∥ c)", "relative_intensity": 20, "raman_active": false, "kinetic_energy": "As 66%, Ag 33%"}, {"frequency_cm-1": 79, "symmetry": "B1g", "relative_intensity": null, "raman_active": false, "kinetic_energy": "Ag 99%"}, {"frequency_cm-1": 94, "symmetry": "E1u (⊥ c)", "relative_intensity": 26, "raman_active": false, "kinetic_energy": "Ba 56%, Ag 34%"}, {"frequency_cm-1": 106, "symmetry": "A2u (∥ c)", "relative_intensity": 27, "raman_active": false, "kinetic_energy": "Ba 56%, Ag 33%"}, {"frequency_cm-1": 110, "symmetry": "B1g", "relative_intensity": null, "raman_active": false, "kinetic_energy": "As 99%"}, {"frequency_cm-1": 126, "symmetry": "B2u", "relative_intensity": null, "raman_active": false, "kinetic_energy": "Ba 100%"}, {"frequency_cm-1": 160, "symmetry": "E1u (⊥ c)", "relative_intensity": 100, "raman_active": false, "kinetic_energy": "As 67%, Ag 32%", "motion": "stretches Ag–As"}, {"frequency_cm-1": 165, "symmetry": "E2g", "relative_intensity": null, "raman_active": true, "kinetic_energy": "As 70%, Ag 30%", "motion": "stretches Ag–As"}]}, "ground_state": {"method": "r²SCAN+rVV10", "program": "dft", "energy_above_hull_meV_per_atom": 0, "magnetic_order": "none"}, "notes_on_the_results": {"notes": ["The Born charges, as means over directions and each element's atoms, are 2.65 for Ba, 0.74 for Ag and −3.38 for As.", "The remaining notes are on the crystal's structure and ground state.", "In r²SCAN+rVV10, a gap as narrow as this crystal's is often half the real one, or less."]}, "run_times": {"this_property": ["r²SCAN+rVV10 finite-difference Γ-point phonons with their ground state (6 atoms, 320 k-points): 33 s on 16 vCPUs (AMD EPYC).", "r²SCAN DFPT permittivity and Born charges with their ground state (6 atoms, 320 k-points, 320-point k-mesh for the density and further k-points of its own for the field's response): 48 s on 16 vCPUs (AMD EPYC).", "Together these used 22 vCPU-minutes."]}}